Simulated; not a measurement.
{"formula": "PrBC", "space_group": "P2_12_12_1", "property": "relaxed structure and formation energy", "method": {"name": "r²SCAN", "program": "our DFT code", "known_error": "On compounds of trivalent lanthanides with 4f in the core in our tests, it missed measured volumes by 1.5% and five formation enthalpies by 0.1 eV per atom on average. Its competing phases and elements may have used any of our builds. Put on one zero, their energies agreed within 0.13 meV per atom in nine of ten, but about one magnetic run in fifty ended in another state."}, "notes": ["A learned potential took the relaxation's first steps, and DFT finished it. No distortion of lower symmetry was looked for, except any that an order of spins or orbitals brings, so the crystal may be unstable against one.", "The hull is built from a list of measured and predicted phases of these elements, in the same method. Most of those were relaxed by a learned potential and then loosely by DFT, which in a few left the potential's cell as it was.", "The states at the Fermi level are averaged over about 0.1 eV.", "A label such as Pr1 counts that element's sites, in the structure's order.", "The formation energy is relative to double hcp Pr, α-rhombohedral B and graphite.", "Our list of phases has no other structure of this formula, so none was compared.", "Pr is calculated as trivalent, with its 4f electrons held in the core, so their moment and levels are left out. Its PAW file is pslibrary's, regenerated with an added f projector that was set by agreement with VASP.", "Holding 4f in the core leaves false steps in formation energy from one lanthanide to the next. The energy above the hull mostly cancels these steps. A frozen 4f shell overstates the lanthanides' contraction."], "values": {"formation_energy_eV_per_atom": -0.457, "energy_above_hull_meV_per_atom": 0, "band_gap_eV": 0.0, "states_at_fermi_level_per_eV_per_atom": 0.25, "unenhanced_sommerfeld_coefficient_mJ_per_K2_per_mol_of_atoms": 0.59, "density_g_per_cm3": 6.0, "volume_Å3_per_atom": 15.11, "magnetic_order_without_4f_moments": "none", "dimensions_of_bonding": 3, "is_polar": false, "nearest_neighbours_Å": {"B–C": 1.46, "Pr–C": 2.57}, "neighbours": {"Pr1": "4 C at 2.74 to 2.77 Å, 6 B at 2.77 to 2.88 Å and 8 Pr at 3.60 to 3.92 Å [1 more B at 3.33 Å]", "Pr2": "5 C at 2.67 to 3.07 Å, 6 B at 2.74 to 3.04 Å and 8 Pr at 3.57 to 3.93 Å [1 more C at 3.48 Å]", "Pr3": "6 C at 2.65 to 3.08 Å, 5 B at 2.68 to 3.03 Å and 8 Pr at 3.57 to 3.97 Å [1 more B at 3.50 Å]", "Pr4": "5 C at 2.57 to 2.96 Å, 5 B at 2.98 to 3.07 Å and 8 Pr at 3.59 to 3.97 Å [1 more B at 3.48 Å]", "Pr5": "5 C at 2.57 to 3.04 Å, 4 B at 2.80 to 3.11 Å and 8 Pr at 3.58 to 3.97 Å [1 more B at 3.46 Å]", "B1 and B3": "2 C at 1.46 to 1.48 Å (152 to 159° apart) and 5 Pr at 2.74 to 3.11 Å", "B2": "1 C at 1.49 Å, 1 B at 1.64 Å (C–B–B 146°) and 5 Pr at 2.76 to 3.03 Å", "B4": "1 C at 1.50 Å, 1 B at 1.64 Å (C–B–B 147°) and 6 Pr at 2.78 to 3.04 Å", "B5": "2 C at 1.46 and 1.48 Å (154° apart) and 4 Pr (1 at 2.68, 2 at 2.78 and 1 at 2.82 Å)", "C1, C2 and C4": "2 B at 1.48 to 1.50 Å (151 to 154° apart) and 5 Pr at 2.67 to 3.08 Å", "C3 and C5": "1 B at 1.46 Å and 5 Pr at 2.57 to 2.78 Å"}, "lowest_mixture_of_other_formulas": [{"formula": "Pr2BC2", "space_group": "C2/m", "share_of_atoms": 0.667, "formation_energy_eV_per_atom": -0.406, "structure_is_from": "Alexandria"}, {"formula": "PrB4", "space_group": "P4/mbm", "share_of_atoms": 0.167, "formation_energy_eV_per_atom": -0.604, "structure_is_from": "the Materials Project"}, {"formula": "PrB2C2", "space_group": "P4/mbm", "share_of_atoms": 0.167, "formation_energy_eV_per_atom": -0.483, "structure_is_from": "the Materials Project"}], "energy_above_that_mixture_meV_per_atom": -5}, "structure": {"cell": {"a": 8.546, "b": 8.594, "c": 12.34}, "sites": [["Pr", "4a", 0.0505, 0.0965, 0.141], ["Pr", "4a", 0.0623, 0.6977, 0.6325], ["Pr", "4a", 0.1599, 0.5941, 0.9042], ["Pr", "4a", 0.1597, 0.9914, 0.4212], ["Pr", "4a", 0.2447, 0.29, 0.6751], ["B", "4a", 0.0184, 0.8884, 0.9596], ["B", "4a", 0.0599, 0.2985, 0.3214], ["B", "4a", 0.0947, 0.974, 0.7411], ["B", "4a", 0.1158, 0.3958, 0.2139], ["B", "4a", 0.1822, 0.3102, 0.9931], ["C", "4a", 0.0224, 0.306, 0.4389], ["C", "4a", 0.0565, 0.89, 0.8426], ["C", "4a", 0.1435, 0.9977, 0.6288], ["C", "4a", 0.145, 0.3944, 0.0945], ["C", "4a", 0.246, 0.2988, 0.8837]], "relaxed_in": "r²SCAN", "before_relaxation": {"source": "a calculated one from the Materials Project", "space_group": "P2_12_12_1", "cell": {"a": 8.542, "b": 8.578, "c": 12.351}, "sites": [["Pr", "4a", 0.0498, 0.0979, 0.1406], ["Pr", "4a", 0.0611, 0.6978, 0.6334], ["Pr", "4a", 0.158, 0.5918, 0.9029], ["Pr", "4a", 0.1598, 0.9914, 0.4205], ["Pr", "4a", 0.2451, 0.2887, 0.6732], ["B", "4a", 0.0201, 0.8877, 0.9594], ["B", "4a", 0.0617, 0.2996, 0.3209], ["B", "4a", 0.098, 0.9739, 0.7407], ["B", "4a", 0.1168, 0.3968, 0.2128], ["B", "4a", 0.1845, 0.3083, 0.9917], ["C", "4a", 0.0251, 0.3076, 0.4387], ["C", "4a", 0.057, 0.8894, 0.842], ["C", "4a", 0.1446, 0.9967, 0.6274], ["C", "4a", 0.1462, 0.3948, 0.0931], ["C", "4a", 0.2444, 0.2985, 0.8805]]}}, "notes_on_the_results": {"notes": ["Through its 4 to 6 C, each Pr shares a face with 0 to 1 Pr, edges with 4 to 6 Pr, and corners with 8 to 11 Pr (Pr–C–Pr 75 to 175°). That count leaves out B.", "The relaxed crystal is itself among the listed phases, one from the Materials Project, and the Materials Project or the COD lists a sample in its space group.", "No lower state came from starting with parallel or opposed spins."]}, "run_times": {"relaxation_and_ground_state": ["The learned potential PET-OMat, first guess at the structure, which DFT may not use (60 atoms): 18 s on 4 vCPUs (AMD EPYC).", "Our DFT code, r²SCAN single point, 13 runs: from 22 s (60 atoms, 32 k-points, light settings) to 1.9 min (120 atoms, 16 k-points, spin-polarised, light settings) on 16 vCPUs (AMD EPYC), summing to 11 min.", "Our DFT code, r²SCAN relaxation (60 atoms, 54 k-points, 7 steps): 71 s on 16 vCPUs (AMD EPYC).", "Our DFT code, r²SCAN single point with band energies (60 atoms, 72 k-points, bands at 72 k-points): 1.9 min on 16 vCPUs (AMD EPYC).", "Together these used 3.7 vCPU-hours."]}}